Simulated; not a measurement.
{"property": "segregation of a dopant, solute or vacancy to a planar fault", "host": "Al", "host_structure": "fcc", "fault": "coherent twin boundary on (1 1 1)", "guest": "Mo on a site of Al", "series": ["Guests on sites of Al at the coherent twin boundary on (1 1 1) in fcc Al"], "definition": "A segregation energy is that of the cell with the guest at a site, less that with it at the reference, 9.2 Å from the fault's middle. A negative one means that the fault binds the guest.", "method": "r²SCAN in VASP 6.6.1, with plane waves and PAW, in a fixed periodic cell of 192 sites, in which the faults lie 18 Å apart and the guest 9.8 Å from its images. The learned potential PET-MAD, which knows no charge, relaxed 15 starts, with the guest or its neighbours pushed off each site. r²SCAN relaxed every atom, from each ideal site, with no shake to break a start's symmetry. It took the PAW files Al and Mo_sv, and our own optimiser moved the atoms. Any Bader charges are critic2's, on VASP's grid, and any moments are within the PAW spheres. The plane waves had a cutoff of 350 eV, with Gaussian smearing of 0.2 eV, and energies are taken to zero width. It was relaxed on 4×4×1 k-points, and its energy is on 10×10×2. Each final structure was run with and without spin, on the coarser mesh, and the lower state kept. PBEsol and RPBE repeated the main sites as single points on r²SCAN's structures, at 350 and 350 eV. The structures were scaled by 1.007 for PBEsol and 1.018 for RPBE, which brings the pure host to that functional's own volume. There is no spin–orbit coupling, and no vibration or temperature. Neighbours are listed out to 3.44 Å, or to 1.22 times the nearest one's distance if that is more. The clean fault's and the perfect crystal's values are from smaller cells, with their own meshes and cutoffs.", "known_errors": "No segregation energy has been checked directly. The changes that they imply in an intrinsic fault's energy missed their check against four measured alloys of Cu and Ag, with 5 to 10% of solute: all fell, as measured, but the median error was 75% (8 mJ/m²), and the three of Cu fell too far. Wider or longer cells, or denser k-meshes, moved the energies of ten substitutional solutes in nonmagnetic elemental metals by 0.005 eV (5%) on average, and at most by 0.02. Larger cells weren't tried in compounds. A search with three times the starts and no symmetry changed one of 13 cases drawn at random, none of them an interstitial, by over 0.01 eV. That was Ni in TiN, by 0.06, which can leave its site in several directions. A metal's expansion is an estimate, corrected by the finer mesh's stress and a guessed stiffness, and can differ by 0.05 Å from its relaxed structure's. Any checks and tests that are quoted were made in another program, our DFT code, on like cells. On six nonmagnetic solutes in metals, the two programs' segregation energies differed on average by 0.005 eV (6%) in r²SCAN, and 0.006 (9%) in PBEsol and RPBE.", "doubts": ["Some of these results are doubtful; see the notes after them."], "segregation_energy_on_the_site_nearest_the_fault's_middle_eV": {"r2SCAN": -0.057, "PBEsol": -0.039, "RPBE": -0.039}, "agreement": "The methods agree on the sign. They span 0.018, or 40% of their mean size.", "sites": [{"height_ang": 0.0, "segregation_energy_eV": {"r2SCAN": -0.057, "PBEsol": -0.039, "RPBE": -0.039}, "r2SCAN": {"without_the_guest": {"stacking": "hexagonal", "neighbours_ang": "6 Al at 2.821, 6 Al at 2.838"}, "neighbours_ang": "6 Al at 2.770, 6 Al at 2.781", "move_off_the_site_ang": 0.0, "bader_charge_e": -2.1, "segregation_on_the_coarser_mesh_eV": -0.085}}, {"height_ang": -2.32, "segregation_energy_eV": {"r2SCAN": 0.196, "PBEsol": 0.224, "RPBE": 0.225}, "r2SCAN": {"without_the_guest": {"stacking": "cubic", "neighbours_ang": "9 Al at 2.820, 3 Al at 2.838"}, "neighbours_ang": "3 Al at 2.765, 6 Al at 2.775, 3 Al at 2.796", "move_off_the_site_ang": 0.06, "bader_charge_e": -2.0, "segregation_on_the_coarser_mesh_eV": 0.163}}, {"height_ang": -4.62, "segregation_energy_eV": {"r2SCAN": 0.037}, "r2SCAN": {"without_the_guest": {"stacking": "cubic", "neighbours_ang": "9 Al at 2.820, 3 Al at 2.824"}, "neighbours_ang": "3 Al at 2.755, 6 Al at 2.772, 3 Al at 2.778", "move_off_the_site_ang": 0.02, "bader_charge_e": -2.1, "segregation_on_the_coarser_mesh_eV": -0.009}}, {"height_ang": -6.93, "segregation_energy_eV": {"r2SCAN": 0.066}, "r2SCAN": {"without_the_guest": {"stacking": "cubic", "neighbours_ang": "12 Al at 2.822"}, "neighbours_ang": "6 Al at 2.769, 6 Al at 2.774", "move_off_the_site_ang": 0.0, "bader_charge_e": -2.1, "segregation_on_the_coarser_mesh_eV": 0.066}}, {"height_ang": -9.24, "role": "the reference", "stands_at_eV": 0.0, "r2SCAN": {"without_the_guest": {"stacking": "cubic", "neighbours_ang": "12 Al at 2.821"}, "neighbours_ang": "6 Al at 2.768, 6 Al at 2.775", "move_off_the_site_ang": 0.0, "bader_charge_e": -2.1}}], "change_in_the_fault's_energy_for_each_percent_of_those_sites_mJ_per_m2": {"about": "It's an estimate for dilute guests spread at random, with no segregation. One part sums the energies on the 5 atomic planes of Al nearest the fault, and is uncertain by about 7.7, from the reference alone. The other is from the clean fault's energies in our DFT code under biaxial strains of ±2%, as each per cent changes the lattice by −0.053%, taken as alike along all axes.", "r2SCAN": 9.5, "its_parts": {"from_the_sites": 9.5, "from_the_lattice": 0.0}}, "relaxation_volume_at_the_reference_from_the_cell's_pressure_r2SCAN_ang3": -2.5, "clean_fault_r2SCAN": {"energy_mJ_per_m2": 64.7, "expansion_along_the_normal_ang": 0.02, "volume_for_each_site_ang3": 15.91}, "perfect_crystal_r2SCAN": {"space_group": "Fm-3m (225)", "unstrained_cell_to_which_the_indices_refer": {"a_ang": 3.989, "b_ang": 3.989, "c_ang": 3.989, "alpha": 90.0, "beta": 90.0, "gamma": 90.0}, "bulk_modulus_at_fixed_shape_and_sites_GPa": 93}, "structures_r2SCAN": {"about": "The atoms are those nearest the guest, in Å from it, with z along the fault's normal.", "cell_ang": [[8.462, -4.885, 0.0], [0.0, 9.771, 0.0], [0.0, 0.0, 36.941]], "at_a_height_of_0.0_ang": ["Mo 0.000 0.000 0.000", "Al -1.387 0.801 -2.260", "Al -1.387 0.801 2.260", "Al 0.000 -1.601 -2.260", "Al 0.000 -1.601 2.260", "Al 1.387 0.801 -2.260", "Al 1.387 0.801 2.260", "Al 1.368 2.422 0.000", "Al 2.781 -0.026 0.000", "Al -1.414 -2.396 0.000", "Al 1.414 -2.396 0.000", "Al -2.781 -0.026 0.000", "Al -1.368 2.422 0.000", "Al -2.873 -1.659 -2.334", "Al -2.873 -1.659 2.334", "Al 2.873 -1.659 -2.334", "Al 2.873 -1.659 2.334", "Al 0.000 3.317 -2.334", "Al 0.000 3.317 2.334", "Al 4.197 0.790 -2.310", "Al 4.197 0.790 2.310", "Al -2.782 3.240 -2.310", "Al -2.782 3.240 2.310", "Al -1.415 -4.029 -2.310", "Al -1.415 -4.029 2.310", "Al 1.415 -4.029 -2.310", "Al 1.415 -4.029 2.310", "Al 2.782 3.240 -2.310", "Al 2.782 3.240 2.310", "Al -4.197 0.790 -2.310"], "at_the_reference": ["Mo 0.000 0.000 0.000", "Al 1.387 0.801 -2.258", "Al -1.387 -0.801 2.258", "Al 1.387 -0.801 2.258", "Al 0.000 -1.601 -2.258", "Al 0.000 1.601 2.258", "Al -1.387 0.801 -2.258", "Al 1.387 2.403 0.000", "Al 2.775 0.000 0.000", "Al -1.387 -2.403 0.000", "Al 1.387 -2.403 0.000", "Al -2.775 0.000 0.000", "Al -1.387 2.403 0.000", "Al 2.867 1.655 2.312", "Al -2.867 -1.655 -2.312", "Al 0.000 -3.311 2.312", "Al 2.867 -1.655 -2.312", "Al -2.867 1.655 2.312", "Al 0.000 3.311 -2.312", "Al -4.198 -0.792 2.297", "Al 2.785 3.239 -2.297", "Al -2.785 -3.239 2.297", "Al 4.198 0.792 -2.297", "Al -1.413 -4.031 -2.297", "Al 2.785 -3.239 2.297", "Al 1.413 -4.031 -2.297", "Al 4.198 -0.792 2.297", "Al -4.198 0.792 -2.297", "Al -1.413 4.031 2.297", "Al -2.785 3.239 -2.297"]}, "notes_on_the_results": {"doubts": ["The two farthest sites differ by 0.066 eV, or 34% of the largest energy near the fault, so the reference is that uncertain."]}, "run_times": ["r²SCAN relaxation of the perfect crystal, in VASP (1 atoms): 258 s on 16 vCPUs (AMD EPYC).", "r²SCAN relaxation of a fault, with single points of it and of the perfect crystal, in VASP (16 atoms): 1,008 s on 32 vCPUs (AMD EPYC).", "a search of a guest's sites and forms on the learned potential PET-MAD (192 atoms): 73 s on 16 vCPUs (Intel Xeon).", "r²SCAN runs of the wide cell without a guest, in VASP, 2 runs (192 atoms): 2,886 to 6,340 s each on 32 vCPUs (AMD EPYC).", "r²SCAN relaxation and single point of a guest at one site, in VASP, 5 runs (192 atoms): 5,681 to 10,969 s each on 32 vCPUs (AMD EPYC, Intel Xeon).", "PBEsol search for the perfect crystal's volume, in VASP (1 atoms): 50 s on 16 vCPUs (AMD EPYC).", "PBEsol single points on r²SCAN's structures, in VASP, 3 runs (192 atoms): 2,279 to 4,971 s each on 32 vCPUs (AMD EPYC, Intel Xeon).", "RPBE search for the perfect crystal's volume, in VASP (1 atoms): 55 s on 16 vCPUs (AMD EPYC).", "RPBE single points on r²SCAN's structures, in VASP, 3 runs (192 atoms): 2,511 to 4,112 s each on 32 vCPUs (AMD EPYC)."]}